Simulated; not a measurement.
{"formula": "Li5AlS4", "space_group": "P2_1/m", "property": "Bader charges", "method": {"name": "r²SCAN, with Bader's analysis of the density", "program": "our DFT code", "known_error": "In our tests on over 100 crystals, our DFT code's and VASP's mean charges of an element differed by 0.01 e in the median, and by about 0.3 e at most, in perchlorates, where our DFT code's match a calculation with all the electrons."}, "notes": ["A Bader charge is not an oxidation state: in a salt it's usually smaller, and in an alloy it also counts how the atoms share the space.", "Our own script averages the atoms' charges, and gives any maximum of the density on a bond between two like atoms of a non-metal or metalloid to those atoms.", "The remaining notes are on the crystal's structure and ground state.", "The gap in r²SCAN is typically 20 to 30% too narrow, by our tests."], "caution": "The crystal's structure or ground state is in some doubt; see the notes after the results.", "structure": {"cell": {"a": 6.227, "b": 7.785, "c": 6.867, "beta": 90.76}, "sites": [["Li", "2a", 0, 0, 0], ["Li", "2e", 0.0159, 0.25, 0.4642], ["Li", "2e", 0.3446, 0.25, 0.8347], ["Li", "4f", 0.354, 0.5154, 0.3343], ["Al", "2e", 0.6322, 0.25, 0.1739], ["S", "2e", 0.2687, 0.25, 0.175], ["S", "2e", 0.7522, 0.25, 0.8676], ["S", "4f", 0.243, 0.5147, 0.6697]], "relaxed_in": "r²SCAN", "starting_structure": "a calculated one from the Open Quantum Materials Database"}, "values": {"mean_charges_e": {"Li": 0.89, "Al": 2.35, "S": -1.7}, "mean_basin_volumes_Å3": {"Li": 3.7, "Al": 5.0, "S": 35.8}}, "ground_state": {"method": "r²SCAN", "program": "our DFT code", "energy_above_hull_meV_per_atom": 10, "magnetic_order": "none"}, "notes_on_the_results": {"notes": ["The remaining notes are on the crystal's structure and ground state.", "The crystal lies 10 meV per atom above another structure of this formula, one built by analogy with a form of Li₅AlO₄, in space group Pmmn."]}, "run_times": {"this_property": ["Our DFT code, r²SCAN single point with Bader charges (20 atoms, 108 k-points): 7 s on 16 vCPUs (AMD EPYC)."]}}